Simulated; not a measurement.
{"film": "amorphous In–Ga oxide (In:Ga = 1:2)", "defect": "an oxygen vacancy", "method": "Plane-wave PAW DFT in VASP 6.6.1, with the potentials In_d, Ga_d_GW, Zn, O and H, at 450 eV, in a periodic amorphous cell of about 72 metal atoms, made self-consistent at the one k-point (¼, ¼, ¼). Each run begins with a rough one in PBEsol, which in a charged cell gives a BRMIX warning, as it starts from neutral atoms. Every run is a single point at a structure that r²SCAN relaxed in our DFT code, in a cell that a learned potential had quenched. A defect's structure is a minimum from a search about one site. It needn't be the lowest there, nor its charge the stable one. The cell has one defect for about 100 O, and a uniform background cancels any charge. Its O are matched to the perfect film's by the least movement, which also names any vacant site, and a distance from the defect is from the nearest of that site and its H. r²SCAN and LAK are meta-GGAs, and HSE06 is a screened hybrid. A shift is a core electron's binding energy, as XPS sees it, less its element's mean in the perfect cell. An initial-state shift has no hole, and is that of the depth of r²SCAN's 1s level, for the metals too. A shift with the hole comes from the cost in total energy of taking an electron from one atom's O 1s, In 3d, Ga 2p or Zn 2p shell and out of the cell, while the valence electrons relax, without spin, and the atoms and the other core electrons are held. That cost less the 1s level's depth is set against its mean over eight O, or two atoms of that metal, drawn at random from the perfect cell, and the difference is added to the initial-state shift. A defect's cell is aligned with the perfect one on the levels of the half of the atoms that lie furthest from the defect. The atoms described are any hydroxyl's O, the nearest metal to any H on metal and, where electrons are trapped, the nearby metal or pair of metals whose spheres gain most s electrons in r²SCAN. Beside an H, those must also match the metals that hold the electrons in our DFT code. If that leaves no O or no metal, the most changed one is added, which is that within 4 Å whose 1s level the defect moves most, up or down. In, Ga and Zn count as bonded to O within 2.65, 2.35 and 2.5 Å, and to H within 2.45, 2.2 and 2.25, and H to O within 1.3.", "film's_making": "The film is modelled by 8 cubic, periodic and stoichiometric cells of 180 atoms, with no surface and no hydrogen of their own. A learned potential cooled each from a melt, at 10 K/ps from 1,900 to 700 K, at no pressure. r²SCAN relaxed the cells to zero pressure, though a cube keeps a shear stress of about 1 GPa, and aged them: it put a vacancy (neutral, and +2) or a proton at each O, or a hydride beside each metal atom, relaxed, undid that and relaxed again, and kept any form that was over 0.04 eV lower with no O–O or metal–metal bond. A wider search can still find lower ones. A sputtered or ALD film isn't made so, and its structure may differ.", "known_errors": "An initial-state shift can have the wrong sign beside a defect: in our first 450 or so defects, r²SCAN's hole added 0.4 to 1.0 eV at a hydroxyl, and took 0.3 to 1.0 eV from a metal with trapped electrons, 0.2 ± 0.1 from a hydride's metal and 0.1 ± 0.2 from an O beside a vacancy. Beside a charged defect that was alone, with no free carriers, the shifts would be roughly 0.2 eV higher for each positive charge and lower for each negative one, which can be 100% of them, and that isn't added. The few drawn atoms leave the zero of the shifts with a hole unsure by about 0.04 eV, or 8% of a shift of 0.5 eV. In five defects' cells, a cutoff of 600 eV or four k-points moved r²SCAN's shifts by at most 0.01 eV, or 2% of their mean size. Between gases, such shifts were within about 5% of those of PySCF with all electrons, though each metal had only two or three gases. No larger cell was tried, and no second code has repeated a film.", "lab_check": "Against hydroxyls' measured O 1s shifts in eight crystalline hydroxides and oxyhydroxides, r²SCAN's were 14% (0.16 eV) off on average, mostly too small, which passes our bar of 25%. LAK's and HSE06's were 12% off. In amorphous InGaZnO₄, ZnGa₂O₄ and ZnAl₂O₄, seven separations of O 1s from a metal's line, less the same in that metal's own oxide, were 92% (0.23 eV) off in r²SCAN, which misses that bar, though the sources themselves scatter by 0.1 to 0.3 eV. The shifts of metal–metal bonds in GaSe and InSe had the right sign and were 33% too small, but are too few for a test. No shift at a vacancy or a hydride was checked.", "series": "XPS shifts: oxygen vacancies in amorphous In–Ga oxide (In:Ga = 1:2)", "cell": {"name": "cell 1, site 152", "atoms_with_no_defect": "In24 Ga48 O108", "side_Å": 13.02, "film's_density_g/cm³": 5.82}, "charge": "+2", "metals_about_the_vacant_site_in_the_perfect_film": "InGa2", "atoms_within_4_Å_of_the_defect_or_described_below,_by_their_numbers_in_this_cell,_xyz_in_Å": "the vacant site: 0.00 0.00 0.00; Ga 27: -1.16 0.57 -1.23; O 94: 0.14 1.82 -0.72; Ga 52: 0.17 0.42 2.14; O 107: -0.35 -0.91 -1.99; O 124: 1.73 1.14 1.49; O 137: -1.42 1.25 1.78; In 2: 2.22 1.43 -0.59; O 132: 0.20 -1.43 2.55; O 90: -2.93 0.59 -0.39; O 159: -2.24 -1.52 1.48; O 77: -0.37 -3.19 0.09; Ga 38: 0.57 -3.07 -1.53; Ga 61: -3.09 0.13 1.64; O 136: 2.25 0.75 -2.59; O 110: -1.83 1.78 -2.49; Ga 42: -2.20 -2.84 0.19; O 149: 2.34 -2.66 -1.33; Ga 35: -1.72 3.08 1.41; O 91: -2.91 -2.11 -1.31; In 13: 1.01 -0.44 -3.73", "about_this_form": ["The film doesn't go back once this defect is undone, so its changes include a lasting rearrangement."], "atoms": [{"line": "O 1s of atom 91", "is": "the most changed O within 4 Å", "neighbours_(and_how_many_O_each_metal_has)": "Ga at 1.81 Å (4 O), In at 2.10 Å (6 O), In at 2.11 Å (6 O)", "from_the_defect_Å": 3.83, "in_the_perfect_film": "Ga at 1.86 Å (4 O), Ga at 2.12 Å (5 O), In at 2.18 Å (6 O), In at 2.20 Å (6 O)", "moved_from_there_Å": 0.47, "initial-state_shift_in_r²SCAN_eV": -0.54, "of_which_the_change_from_the_perfect_film_eV": -0.94, "shift_with_the_hole_eV": {"r²SCAN": -0.5, "LAK": -0.51, "HSE06": -0.51}}, {"line": "Ga 2p of atom 42", "is": "the most changed metal within 4 Å", "neighbours": "O at 1.81, 1.84, 1.87 and 1.87 Å; nearest metal Ga at 3.10 Å", "from_the_defect_Å": 3.6, "in_the_perfect_film": "O at 1.85, 1.85, 1.86 and 1.86 Å; nearest metal Ga at 3.16 Å", "moved_from_there_Å": 0.12, "initial-state_shift_in_r²SCAN_eV": -0.41, "of_which_the_change_from_the_perfect_film_eV": -0.5, "shift_with_the_hole_eV": {"r²SCAN": -0.4, "LAK": -0.43, "HSE06": -0.42}}], "other_atoms_within_4_Å": {"columns": "the atom (and its neighbours), its distance from the defect in Å, its initial-state shift in r²SCAN, and the change in that from the perfect film, in eV", "rows": ["Ga 27 (4 O, was 5 O) 1.79 0.22 -0.12", "O 94 (In2Ga) 1.96 -0.22 0.16", "Ga 52 (4 O) 2.19 0.50 0.46", "O 107 (In2Ga, was In2Ga2) 2.21 -0.01 0.39", "O 124 (InGa2) 2.56 0.15 -0.17", "O 137 (Ga3) 2.60 0.51 0.11", "In 2 (5 O) 2.71 -0.08 0.03", "O 132 (In2Ga2, was InGa2) 2.93 0.57 -0.06", "O 90 (In2Ga2) 3.01 0.37 0.01", "O 159 (Ga3) 3.08 -0.39 -0.34", "O 77 (InGa2) 3.21 0.08 -0.21", "Ga 38 (4 O, was 5 O) 3.48 0.04 0.22", "Ga 61 (6 O) 3.50 -0.08 -0.20", "O 136 (In2Ga) 3.51 -0.43 0.68", "O 110 (In3Ga, was In2Ga) 3.57 -0.06 -0.18", "O 149 (InGa2) 3.78 -0.73 0.16", "Ga 35 (4 O) 3.80 0.01 -0.14", "In 13 (5 O) 3.88 -0.24 0.18"]}, "initial-state_shifts_in_r²SCAN_of_the_cell's_107_O": {"mean_change_from_the_perfect_film_of_the_12_within_4_Å_eV": -0.03, "greatest_eV": {"here": 1.05, "at_the_same_sites_in_the_perfect_film": 0.63}, "number_over_+0.8_eV": {"here": 1, "at_the_same_sites_in_the_perfect_film": 0}}, "rough_addition_to_the_shifts_beside_the_defect_if_it_were_alone,_with_no_background_or_free_carriers,_as_a_point_charge_in_the_film's_calculated_static_permittivity_eV": 0.4, "mean_seconds_for_one_hole_on_16_vCPUs,_with_the_last_two_starting_from_r²SCAN's_orbitals": {"the start in PBEsol": 282, "r²SCAN": 414, "LAK": 596, "HSE06": 2878}, "run_times": ["r²SCAN ground state, with core levels and field gradients, in VASP, 2 runs (179 to 180 atoms): 533 to 676 s each on 16 vCPUs (AMD EPYC, Intel Xeon).", "single points with a core hole in r²SCAN, then LAK, then HSE06, in VASP, 2 runs (179 atoms): 3,868 to 4,473 s each on 16 vCPUs (AMD EPYC, Intel Xeon).", "LAK ground state, with core levels and field gradients, in VASP (179 atoms): 991 s on 16 vCPUs (AMD EPYC).", "HSE06 ground state, with core levels and field gradients, in VASP (179 atoms): 3,619 s on 16 vCPUs (AMD EPYC)."]}